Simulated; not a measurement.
{"formula": "C14H14N4O4Zn", "space_group": "Cc", "property": "spin–orbit splittings at the band edges", "method": {"name": "r²SCAN with spin–orbit coupling", "program": "dft", "known_error": "In our tests on 11 semiconductors with no atom heavier than tellurium, r²SCAN's split-off energies were typically 5% under the measured ones (in Carrier and Wei, arXiv:cond-mat/0403409), while its gaps are usually too narrow, and its spin splittings have had only one test against measurement (Sakano et al., arXiv:1205.3005)."}, "notes": ["The bands, and so the gap, were made self-consistent with spin–orbit coupling, with no atom moved.", "Coordinates of k are in the reciprocal axes of the conventional cell.", "The remaining notes are on the crystal's structure and ground state.", "The gap in r²SCAN+rVV10 is typically 20 to 30% too narrow, by our tests."], "caution": "The crystal's structure or ground state is in some doubt; see the notes after the results.", "structure": {"cell": {"a": 15.269, "b": 11.624, "c": 9.585, "beta": 118.58}, "sites": [["Zn", "4a", -0.0021, 0.1787, -0.0049], ["C", "4a", 0.0284, 0.289, 0.6031], ["C", "4a", 0.0409, 0.262, 0.7507], ["C", "4a", 0.1014, 0.0205, 0.4644], ["C", "4a", 0.1007, 0.3568, 0.1876], ["C", "4a", 0.1338, 0.4391, 0.3262], ["C", "4a", 0.1696, 0.1078, 0.5066], ["C", "4a", 0.2039, 0.0843, 0.1877], ["C", "4a", 0.2332, 0.4958, 0.3729], ["C", "4a", 0.2596, 0.0994, 0.6499], ["C", "4a", 0.2767, 0.0007, 0.2408], ["C", "4a", 0.3179, 0.4105, 0.424], ["C", "4a", 0.3521, 0.2323, 0.0033], ["C", "4a", 0.372, 0.2607, 0.155], ["C", "4a", 0.4316, 0.2089, 0.9729], ["O", "4a", 0.0332, 0.2825, 0.1749], ["O", "4a", 0.1345, 0.3613, 0.0941], ["O", "4a", 0.3032, 0.3054, 0.4345], ["O", "4a", 0.403, 0.4503, 0.4547], ["N", "4a", 0.1168, 0.0749, 0.0533], ["N", "4a", 0.3231, 0.191, 0.6966], ["N", "4a", 0.4174, 0.1803, 0.8262], ["N", "4a", 0.4647, 0.2636, 0.2788], ["H", "4a", 0.0305, 0.0255, 0.3561], ["H", "4a", 0.0928, 0.3084, 0.5882], ["H", "4a", 0.0755, 0.5042, 0.2947], ["H", "4a", 0.1141, 0.2616, 0.8543], ["H", "4a", 0.1369, 0.3926, 0.4275], ["H", "4a", 0.1537, 0.1827, 0.4312], ["H", "4a", 0.2155, 0.163, 0.255], ["H", "4a", 0.2314, 0.4534, 0.7756], ["H", "4a", 0.2517, 0.4448, 0.9716], ["H", "4a", 0.2761, 0.2306, 0.908], ["H", "4a", 0.3189, 0.2446, 0.6083], ["H", "4a", 0.3118, 0.2827, 0.1799], ["H", "4a", 0.3454, 0.0131, 0.3505], ["H", "4a", 0.4736, 0.1882, 0.7969]], "relaxed_in": "r²SCAN+rVV10", "starting_structure": "a measured one from the Crystallography Open Database"}, "values": {"r²SCAN_gap_without_the_coupling_eV": 3.51, "r²SCAN_gap_with_the_coupling_eV": 3.5, "valence_top_at": "near k = (0.25, 0, −0.25)", "conduction_bottom_at": "Γ", "valence_spin_splitting_meV": 0, "conduction_spin_splitting_meV": 0, "conduction_spin_splitting_coefficient_α_eV_Å": "under 0.05"}, "ground_state": {"method": "r²SCAN+rVV10", "program": "dft", "energy_above_hull_meV_per_atom": 191, "magnetic_order": "none"}, "notes_on_the_results": {"notes": ["Without the coupling, neither edge is a threefold level that lies clear of the other bands, so no split-off energy is given.", "Spins at the valence edge: the band's two branches lie within 1 meV of each other. The edge lies 0.166 Å⁻¹ from Γ, where time reversal makes them meet, and 1.3 meV higher than the band there. That is more than the splitting, so the edge has been moved by something else, and no linear coefficient describes it.", "Spins at the conduction edge: the band's two branches lie within 1 meV of each other. Near Γ they have no splitting that is linear in k, or one with a coefficient under 0.05 eV Å.", "The remaining notes are on the crystal's structure and ground state.", "Its volume ends 5% smaller than in the measured structure from which it began."]}, "run_times": {"this_property": ["r²SCAN single point, 2 runs (74 atoms): 15 s (18 k-points) and 39 s (60 k-points) on 16 vCPUs (AMD EPYC).", "r²SCAN single point with band energies, 2 runs (74 atoms, 18 k-points): 26 s (bands at 16 k-points) and 56 s (bands at 58 k-points) on 16 vCPUs (AMD EPYC).", "r²SCAN+SOC single point with band energies (74 atoms, 18 k-points, with a search for the band edges over many further k-points): 3.5 min on 16 vCPUs (AMD EPYC).", "Together these used 92 vCPU-minutes."]}}